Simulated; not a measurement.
{"formula": "Mg3Si6P8", "space_group": "P4_332", "property": "band gap", "method": {"name": "HSE06, without phonons or spin–orbit coupling, but for the values that name the coupling", "program": "dft", "known_error": "In our tests on 150 semiconductors to which it gave 1 to 4 eV, HSE06 missed the measured gap by 0.3 eV on average, and was up to about 1 eV too narrow in ionic ones."}, "notes": ["HSE06's band edges were sought on its k-mesh, at points where the ground state's bands lie at or near their edges, and where its own levels pointed to a narrower gap. So a place that symmetry doesn't fix is usually taken from those bands, and is only rough.", "Coordinates of k are in the reciprocal axes of the conventional cell."], "structure": {"cell": {"a": 11.287}, "sites": [["Mg", "4a", 0.125, 0.125, 0.125], ["Mg", "8c", 0.4888, 0.4888, 0.4888], ["Si", "24e", 0.049, 0.3198, 0.4205], ["P", "8c", 0.3537, 0.3537, 0.3537], ["P", "24e", 0.1117, 0.1374, 0.3757]], "relaxed_in": "r²SCAN", "starting_structure": "a calculated one from the Open Quantum Materials Database"}, "values": {"band_gap_eV": 2.69, "gap_type": "indirect, but nearly direct", "valence_top_at": "near k = (0.17, 0.17, 0.17)", "conduction_bottom_at": "X", "least_direct_gap_eV": 2.7, "least_direct_gap_at": "near k = (0.25, 0, 0)", "band_gap_with_spin_orbit_eV": 2.69}, "ground_state": {"method": "r²SCAN", "program": "dft", "energy_above_hull_meV_per_atom": 8, "band_gap_eV": 2.23, "magnetic_order": "none"}, "notes_on_the_results": {"notes": ["At their nearest, the two edges' k-points lie 0.23 Å⁻¹ apart.", "Spin–orbit coupling doesn't change the gap in r²SCAN on this structure, and so is taken not to change HSE06's."]}, "run_times": {"this_property": ["HSE06 single point with band energies (68 atoms, 4 k-points, bands at 4 k-points): 75 s on 32 vCPUs (AMD EPYC).", "r²SCAN+SOC single point with band energies (68 atoms, 2×2×2 k-mesh, with a search for the band edges over many further k-points): 8.2 min on 16 vCPUs (AMD EPYC).", "Together these used 2.8 vCPU-hours.", "Of these, the runs added for a study of the band edges with spin–orbit coupling (methods run: r²SCAN+SOC) used 2.2 vCPU-hours.", "A calculation may also rest on runs that weren't added for it."]}}